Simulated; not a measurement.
{"formula": "AgCuHgSnTe4", "space_group": "I-4", "property": "surface energy and work function", "of": {"face": "(1 0 1)", "terminations": ["Ag, with Te at 0.83 Å and Hg at 1.42 Å beneath it as cut", "Te, with Sn at 0.55 Å beneath it as cut"]}, "method": {"name": "r²SCAN+rVV10 on a slab", "program": "dft", "known_error": "In our r²SCAN tests, work functions were 0.2 eV too low on average and up to 0.7 (37 faces of 16 crystals), and five elements' mean surface energies within 21% of measurement; compounds' are untested."}, "notes": ["The surface stress is rough: in our test on one face of a metal, it went from 0.8 to 1.9 N/m with the mesh and the thickness.", "The cut breaks 4.5 Ag–Te (2.76 Å), 2.3 Hg–Te (2.84 Å) and 2.3 Sn–Te (2.80 Å) bonds per nm², for the two new faces together.", "The slab's two sides differ, so its energy and stress are their means, and any pair of numbers is in the order of the terminations.", "The slab is bare and stoichiometric. A learned potential (PET-OMat) chose its cut and starting positions, from which r²SCAN+rVV10 relaxed it, with its middle held. A reconstruction may have been missed, and no other thickness was tried.", "The values leave out spin–orbit coupling.", "The remaining notes are on the crystal's structure and ground state.", "r²SCAN+rVV10 puts Cu's and Ag's filled d levels too high, so such a compound's gap is typically 0.6 to 1.1 eV too narrow, and can close."], "caution": "Some of these results are doubtful; see the notes after them.", "structure": {"cell": {"a": 6.367, "c": 12.411}, "sites": [["Ag", "2a", 0, 0, 0], ["Cu", "2b", 0, 0, 0.5], ["Hg", "2c", 0, 0.5, 0.25], ["Sn", "2d", 0, 0.5, 0.75], ["Te", "8g", 0.2331, 0.2397, 0.6133]], "relaxed_in": "r²SCAN+rVV10", "starting_structure": "a calculated one from the Open Quantum Materials Database", "slab": {"atoms": 24, "thickness_A": 17.0, "surface_cell": {"a": 6.37, "b": 7.67, "gamma": 114.5}}}, "values": {"mean_surface_energy_J_per_m2": 0.51, "work_function_eV": null, "mean_tensile_surface_stress_averaged_over_directions_N_per_m": 0.2, "outer_atoms_move_out_from_slab_middle_A": [{"Ag": -1.12}, {"Te": -0.37}]}, "ground_state": {"method": "r²SCAN+rVV10", "program": "dft", "energy_above_hull_meV_per_atom": 10, "magnetic_order": "none"}, "notes_on_the_results": {"notes": ["The crystal has next to no gap, but the slab has one of 0.54 eV, and its Fermi level is taken at the middle of that. So its levels are unreliable, and aren't given as values.", "Relaxing moves Sn atoms by up to 1.4 Å, so the values are of a face that has rearranged, and may no longer end as it was cut.", "Another cut of this face gives 0.42 J/m², as the mean of its two sides.", "Another cut of this face gives 0.48 J/m², as the mean of its two sides."]}, "run_times": {"this_property": ["The learned potential PET-OMat, first guess at the structure, which DFT may not use (8 atoms): 8 s on 4 vCPUs (AMD EPYC).", "The learned potential PET-OMat, screening and relaxations of candidate slabs, 3 runs (at most 112 atoms): from 68 s (1 face) to 3.8 min (14 faces) on 16 vCPUs, summing to 6.3 min.", "r²SCAN+rVV10 relaxation in a fixed cell, 7 runs (cell with vacuum): from 79 s (24 atoms, 20 k-points, 5 steps) to 8.9 min (48 atoms, 20 k-points, 12 steps) on 16 vCPUs (AMD EPYC), summing to 31 min.", "r²SCAN+rVV10 single point, 12 runs: from 52 s (8 atoms, 864 k-points) to 4.1 min (48 atoms, 40 k-points, cell with vacuum) on 16 vCPUs (AMD EPYC), summing to 30 min.", "r²SCAN+rVV10 single point with band energies, 4 runs (cell with vacuum): from 2.7 min (24 atoms, 72 k-points, bands at 20 k-points) to 5.4 min (48 atoms, 45 k-points, bands at 17 k-points) on 16 vCPUs (AMD EPYC), summing to 18 min.", "Together these used 23 vCPU-hours.", "These runs were for 7 cuts of its faces together."]}}